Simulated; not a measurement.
{"formula": "Zr2TaIr3", "space_group": "Immm", "property": "Mössbauer parameters", "of": {"nucleus": "193Ir"}, "method": {"name": "r²SCAN", "program": "dft", "known_error": "These runs use's own PAW data, which differ from the ground state's."}, "notes": ["Spin–orbit coupling is left out, which can move the gradients at and beside Ta and Ir. In our tests it moved some heavy elements' by next to nothing, and Bi's in Bi₂Se₃ by over half."], "values": {"sites": {"Ir1": {"isomer_shift_mm_per_s": 0.76, "quadrupole_splitting_mm_per_s": 3.18, "Vzz_1e21_V_per_m2": 20.1, "asymmetry": 0.41, "Vzz_axis": "along a"}, "Ir2": {"isomer_shift_mm_per_s": 2.16, "quadrupole_splitting_mm_per_s": 4.26, "Vzz_1e21_V_per_m2": 27.5, "asymmetry": 0.18, "Vzz_axis": "along a"}}, "mean_isomer_shift_mm_per_s": 1.69}, "structure": {"cell": {"a": 3.324, "b": 4.312, "c": 14.95}, "sites": [["Zr", "4i", 0, 0, 0.3237], ["Ta", "2b", 0, 0.5, 0.5], ["Ir", "2d", 0.5, 0, 0.5], ["Ir", "4i", 0, 0, 0.1381]], "relaxed_in": "r²SCAN", "starting_structure": "a guess, made by putting other elements into another crystal's structure, and relaxing or resizing it with learned potentials"}, "ground_state": {"method": "r²SCAN", "program": "dft", "energy_above_hull_meV_per_atom": 0, "magnetic_order": "none"}, "notes_on_the_results": {"notes": ["The parameters are for atoms at rest. Velocities are for the γ ray of 73 keV. The splitting has the sign of eQVzz, for the ground level's tabulated quadrupole moment Q of +751 mb (Stone, IAEA, INDC(NDS)-0833, 2021). A site's number counts its element's sites in the structure's order.", "By Löwdin's projections in the DFT code, Ir1's d orbitals hold 7.99 electrons, and dxy + dx²−y² − (dxz + dyz)/2 − dz² is −0.05, with z along the axis of Vzz; Ir2's d orbitals hold 7.98 electrons, and dxy + dx²−y² − (dxz + dyz)/2 − dz² is −0.03, with z along the axis of Vzz. These counts move charge from anions to cations, so they compare only between sites with like neighbours, and to about 0.03 electron. A positive imbalance makes Vzz more positive, but uneven p orbitals, which aren't counted, often outweigh it.", "The isomer shift is against Ir metal, from the density at the nucleus by a straight line that is fitted to the measured shifts of 7 sites. So few sites make the known error itself unsure, and five of them are complex ions, which we calculated in salts of our own choice."]}, "run_times": {"this_property": ["r²SCAN single point with electric field gradients (6 atoms, 4,096 k-points): 2.7 min on 4 vCPUs (Intel Xeon).", "r²SCAN single point with electric field gradients on a coarser k-mesh as a check (6 atoms, 1,875 k-points): 1.9 min on 4 vCPUs (Intel Xeon).", "r²SCAN single point (6 atoms, 972 k-points): 28 s on 4 vCPUs (AMD EPYC).", "Together these used 20 vCPU-minutes."]}}